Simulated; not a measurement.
{"formula": "Zr2CP", "space_group": "R-3m", "property": "Bader charges", "method": {"name": "r²SCAN, with Bader's analysis of the density", "program": "our DFT code", "known_error": "In our tests on over 100 crystals, our DFT code's and VASP's mean charges of an element differed by 0.01 e in the median, and by about 0.3 e at most, in perchlorates, where our DFT code's match a calculation with all the electrons."}, "notes": ["A Bader charge is not an oxidation state: in a salt it's usually smaller, and in an alloy it also counts how the atoms share the space.", "Our own script averages the atoms' charges, and gives any maximum of the density on a bond between two like atoms of a non-metal or metalloid to those atoms.", "Electrons between the atoms, as in an electride, count as an atom's unless the density has a maximum there."], "structure": {"cell": {"a": 3.487, "c": 17.901}, "sites": [["Zr", "6c", 0, 0, 0.2622], ["C", "3a", 0, 0, 0], ["P", "3b", 0, 0, 0.5]], "relaxed_in": "r²SCAN", "starting_structure": "a calculated one from the Alexandria database"}, "values": {"mean_charges_e": {"Zr": 1.87, "C": -2.11, "P": -1.63}, "mean_basin_volumes_Å3": {"Zr": 12.5, "C": 15.7, "P": 22.1}}, "ground_state": {"method": "r²SCAN", "program": "our DFT code", "energy_above_hull_meV_per_atom": 51, "magnetic_order": "none"}, "run_times": {"this_property": ["Our DFT code, r²SCAN single point with Bader charges (4 atoms, 4,000 k-points): 20 s on 4 vCPUs (Intel Xeon)."]}}